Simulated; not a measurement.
{"formula": "InAlIrO6", "space_group": "P-31c", "property": "relaxed structure and formation energy", "method": {"name": "r²SCAN", "program": "dft", "known_error": "On oxides and halides in our tests, it missed measured formation enthalpies by 0.07 eV per atom and volumes by 1% on average. Its competing phases and elements may have used one too. Put on one zero, their energies agreed within 0.13 meV per atom in nine of ten, but about one magnetic run in fifty ended in another state."}, "notes": ["A learned potential took the relaxation's first steps, and DFT finished it. No distortion of lower symmetry was looked for, except any that an order of spins or orbitals brings, so the crystal may be unstable against one.", "The values with spin–orbit coupling rest on a further run, with no atom moved and the spins started along c. All the others leave it out.", "The hull is built from a list of measured and predicted phases of these elements, in the same method. Most of those were relaxed by a learned potential and then loosely by DFT, which in a few left the potential's cell as it was.", "In our tests the cohesive energies of 22 transition metals missed by 0.4 eV per atom on average, and a compound carries its elements' errors in proportion.", "Our list of phases has no other structure of this formula, so none was compared.", "Its gap is called direct or indirect in the zone of the magnetic cell, which is twice as large as the crystal's primitive cell and folds its bands.", "The magnetic orders were compared without spin–orbit coupling, which is strong on Ir, and can change which is lowest.", "r²SCAN can choose the wrong magnetic order, or give one to a crystal that really has none."], "caution": "Some of these results are doubtful; see the notes after them.", "values": {"formation_energy_eV_per_atom": -1.726, "energy_above_hull_meV_per_atom": 42, "cohesive_energy_eV_per_atom": 5.08, "band_gap_eV": 0.59, "gap_is_direct": false, "least_direct_gap_eV": 0.69, "density_g_per_cm3": 7.26, "volume_Å3_per_atom": 10.92, "magnetic_order": "antiferromagnetic", "net_moment_μB_per_formula_unit": 0.0, "formation_energy_with_spin_orbit_eV_per_atom": -1.736, "band_gap_with_spin_orbit_eV": 0.52, "dimensions_of_bonding": 3, "is_polar": false, "nearest_neighbours_Å": {"Al–O": 1.89, "Ir–O": 1.92, "In–O": 2.18}, "neighbours": {"In": "6 O at 2.18 Å [InO₆ octahedron]", "Al": "6 O at 1.89 Å [AlO₆ octahedron, angles 83 to 93°]", "Ir": "6 O at 1.92 Å [IrO₆ octahedron, angles 81 to 94°]", "O": "1 Al at 1.89 Å, 1 Ir at 1.92 Å (Al–O–Ir 98°) and 1 In at 2.18 Å"}, "shortest_distances_of_other_pairs_Å": {"Al–Ir": 2.88, "In–Al": 3.67, "In–Ir": 3.67}, "lowest_mixture_of_other_formulas": [{"formula": "AlIrO4", "space_group": "I4_1md", "share_of_atoms": 0.667, "formation_energy_eV_per_atom": -1.879, "structure_is_from": "Alexandria"}, {"formula": "In2O3", "space_group": "Ia-3", "share_of_atoms": 0.278, "formation_energy_eV_per_atom": -1.851, "structure_is_from": "the Materials Project"}, {"formula": "O2", "space_group": "C2/m", "share_of_atoms": 0.056, "formation_energy_eV_per_atom": -0.028, "structure_is_from": "the Materials Project"}], "energy_above_that_mixture_meV_per_atom": 42}, "structure": {"cell": {"a": 4.991, "c": 9.112}, "sites": [["In", "2b", 0, 0, 0], ["Al", "2c", "1/3", "2/3", 0.25], ["Ir", "2d", "2/3", "1/3", 0.25], ["O", "12i", 0.0054, 0.3606, 0.1373]], "relaxed_in": "r²SCAN", "before_relaxation": {"source": "a calculated one from the Alexandria database", "space_group": "P-31c", "cell": {"a": 5.065, "c": 9.175}, "sites": [["In", "2b", 0, 0, 0], ["Al", "2c", "1/3", "2/3", 0.25], ["Ir", "2d", "2/3", "1/3", 0.25], ["O", "12i", 0.0067, 0.3618, 0.1374]]}}, "notes_on_the_results": {"notes": ["Through its 6 O, In shares corners with 6 Al and 6 Ir. Through its 6 O, Al shares edges with 3 Ir, and corners with 6 In. Through its 6 O, Ir shares edges with 3 Al, and corners with 6 In.", "The formation energy is relative to tetragonal In, fcc Al, fcc Ir and O₂ molecules.", "The magnetic order is undecided, since the states that were compared may fill their orbitals differently.", "Without a U, the gap in r²SCAN of a compound with moments on an open d shell can be several times too narrow."]}, "run_times": {"relaxation_and_ground_state": ["The learned potential PET-MAD, first guess at the structure, which DFT may not use (18 atoms): 15 s on 4 vCPUs (Intel Xeon).", "r²SCAN single point, 4 runs (18 atoms): from 8 s (75 k-points, spin-polarised) to 17 s (144 k-points, spin-polarised, light settings) on 4 vCPUs (AMD EPYC), summing to 49 s.", "r²SCAN single point, 6 runs (spin-polarised): from 8 s (18 atoms, 256 k-points) to 21 s (36 atoms, 96 k-points) on 16 vCPUs (AMD EPYC), summing to 88 s.", "r²SCAN relaxation, 2 runs (spin-polarised): 19 s (18 atoms, 144 k-points, 6 steps) and 21 s (36 atoms, 54 k-points, 5 steps) on 16 vCPUs (AMD EPYC).", "r²SCAN single point with band energies, 4 runs (36 atoms, spin-polarised): from 15 s (45 k-points, bands at 15 k-points) to 70 s (96 k-points, bands at 131 k-points) on 16 vCPUs (AMD EPYC), summing to 2.7 min.", "r²SCAN+SOC single point with band energies (36 atoms, 45 k-points, bands at 15 k-points): 5.4 min on 16 vCPUs (AMD EPYC).", "Together these used 2.8 vCPU-hours."]}}